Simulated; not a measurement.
{"formula": "Rb4KReO6", "space_group": "C2/m", "property": "electric field gradients and quadrupole couplings", "method": {"name": "r²SCAN", "program": "dft", "known_error": "In our tests on 74 crystals, 83 quadrupole couplings of various elements lay typically 10% from the measured ones, and within 25% four times in five, though small ones can be far off."}, "notes": ["The gradients are for atoms at rest. Vzz is the tensor's principal value of largest size. A coupling is the size of eQVzz/h, for the isotope's tabulated quadrupole moment Q (Stone, IAEA, INDC(NDS)-0833, 2021). A site's number counts its element's sites in the structure's order. The gradients are calculated with harder PAW data than usual, which can change the gradients at elements other than Re by about a tenth.", "Spin–orbit coupling is left out, which can move the gradients at and beside Re. In our tests it moved some heavy elements' by next to nothing, and Bi's in Bi₂Se₃ by over half.", "The remaining notes are on the crystal's structure and ground state.", "The gap in r²SCAN is typically 20 to 30% too narrow, by our tests."], "caution": "Some of these results are doubtful; see the notes after them.", "values": {"sites": {"Rb1": {"Vzz_1e21_V_per_m2": -7.87, "asymmetry": 0.8, "isotope": "87Rb", "quadrupole_coupling_size_MHz": 25.4, "highest_NQR_line_MHz": 14.0}, "Rb2": {"Vzz_1e21_V_per_m2": 11.0, "asymmetry": 0.14, "isotope": "87Rb", "quadrupole_coupling_size_MHz": 35.4, "highest_NQR_line_MHz": 17.7}, "K": {"Vzz_1e21_V_per_m2": -7.26, "asymmetry": 0.7, "isotope": "39K", "quadrupole_coupling_size_MHz": 10.6, "highest_NQR_line_MHz": 5.71}, "Re": {"Vzz_1e21_V_per_m2": -4.57, "asymmetry": 0.49, "Vzz_axis": "towards a neighbouring O", "isotope": "187Re", "quadrupole_coupling_size_MHz": 214, "highest_NQR_line_MHz": 61.6}, "O1": {"Vzz_1e21_V_per_m2": 2.4, "asymmetry": 0.13, "isotope": "17O", "quadrupole_coupling_size_MHz": 1.48, "highest_NQR_line_MHz": 0.444}, "O2": {"Vzz_1e21_V_per_m2": 2.89, "asymmetry": 0.09, "isotope": "17O", "quadrupole_coupling_size_MHz": 1.79, "highest_NQR_line_MHz": 0.536}}}, "structure": {"cell": {"a": 6.609, "b": 11.369, "c": 6.394, "beta": 112.99}, "sites": [["Rb", "4g", 0, 0.3304, 0], ["Rb", "4h", 0, 0.1664, 0.5], ["K", "2a", 0, 0, 0], ["Re", "2d", 0, 0.5, 0.5], ["O", "4i", 0.3308, 0, 0.6796], ["O", "8j", 0.186, 0.3821, 0.691]], "relaxed_in": "r²SCAN", "starting_structure": "a calculated one from the Open Quantum Materials Database"}, "ground_state": {"method": "r²SCAN", "program": "dft", "energy_above_hull_meV_per_atom": 3, "magnetic_order": "none"}, "notes_on_the_results": {"notes": ["By Löwdin's projections, Re's d orbitals hold 4.53 electrons, and dxy + dx²−y² − (dxz + dyz)/2 − dz² is 0.00, with z along the axis of Vzz. These counts move charge from anions to cations, so they compare only between sites with like neighbours, and to about 0.03 electron. A positive imbalance makes Vzz more positive, but uneven p orbitals, which aren't counted, often outweigh it.", "Where the asymmetry is near 1, Vzz's sign and axis say little."]}, "run_times": {"this_property": ["r²SCAN single point with electric field gradients (12 atoms, 192 k-points, 800 eV cutoff): 38 s on 4 vCPUs (AMD EPYC).", "r²SCAN single point (12 atoms, 192 k-points): 39 s on 4 vCPUs (Intel Xeon).", "Together these used 5.1 vCPU-minutes."]}}